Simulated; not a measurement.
{"formula": "Cu2MgSnTe4", "space_group": "I-42m", "property": "point defect", "of": {"defect": "Li on Mg's site"}, "method": {"name": "HSE06 supercell at one k-point, with the atoms held where r²SCAN+rVV10 left them after a search in PBEsol, and corrected for its size", "program": "VASP 6.6.1, with our DFT code for the band gap and the permittivities, and pydefect 0.10.1 for the correction", "known_error": "Only two deep acceptors' levels were checked, which were 0.06 and 0.13 eV deeper than measured."}, "notes": ["Charges from +1 to −1 were calculated, in a supercell of 48 atoms whose images lie 11.6 Å apart. There, at one mean-value k-point, away from Γ, VASP relaxed eight defect structures with PBEsol, and then, with r²SCAN+rVV10, the best at each charge that the defect held. A relaxation stops, often at its first step in the second functional, once it is predicted to gain under 4 meV more in the first or 8 meV in the second, and that gain is counted. One that runs out of steps may have up to 50 meV left. The size correction (after Kumagai and Oba) uses a static permittivity of 11.1 to 12.1 by axis, from our DFT code's perturbation theory with r²SCAN. That functional gives this crystal a direct gap of only 0.41 eV, so the permittivity is a rough one, from a coarse k-mesh that avoids the points of high symmetry.", "Only the nearest neighbours are listed, so longer bonds may be left out.", "A shallow level's depth isn't the hybrid's own, since the model takes its mass and permittivity from the study in r²SCAN.", "The remaining notes are on the crystal's structure and ground state.", "The ground state's two gaps alone don't show whether spin–orbit coupling has inverted the bands.", "r²SCAN+rVV10 puts Cu's and Ag's filled d levels too high, so such a compound's gap is typically 0.6 to 1.1 eV too narrow, and can close.", "With spin–orbit coupling a gap in r²SCAN+rVV10 is usually too narrow, unless the bands are inverted, so it needn't be nearer the real one than the gap without."], "caution": "Some of these results are doubtful; see the notes after them.", "structure": {"cell": {"a": 6.197, "c": 12.299}, "sites": [["Cu", "4d", 0, 0.5, 0.25], ["Mg", "2a", 0, 0, 0], ["Sn", "2b", 0, 0, 0.5], ["Te", "8i", 0.2497, 0.2497, 0.1405]], "relaxed_in": "r²SCAN+rVV10", "starting_structure": "a calculated one from the Open Quantum Materials Database"}, "values": {"host_band_gap_eV": 0.93, "stable_charges": [0, -1], "transition_levels": [{"charges": "0/-1", "above_valence_band_eV": 0.06, "below_conduction_band_eV": 0.88, "kind": "shallow acceptor"}]}, "ground_state": {"method": "r²SCAN+rVV10", "program": "our DFT code", "energy_above_hull_meV_per_atom": 28, "magnetic_order": "none"}, "notes_on_the_results": {"notes": ["VASP then ran HSE06 on two of the defect's structures and on the perfect cell, with the atoms held. Those are the states that were stable in r²SCAN or might become so, and the hybrid hasn't tested any other charge. The valence-band top is the perfect cell's highest level, moved by r²SCAN's step from its k-point to the true top, and the gap of 0.9 eV is HSE06's by our DFT code. These values leave out spin–orbit coupling, which narrows the ground state's gap by 0.16 eV.", "As the Fermi level rises through the gap, the defect's charge goes from 0 to −1. (0/−1) is shallow: no deeper state of its hole was found, and a hydrogen-like model with a calculated band mass of 0.53 free-electron masses binds it by roughly 0.055 eV. No positive state was found to be stable in the gap.", "Counting from the valence-band top, the study from r²SCAN+rVV10's energies, in the same gap, has (0/−1) shallow, about 0.055 eV from the valence-band top by a hydrogen-like model.", "At a charge of −1, it has 4 Te at 2.72 Å, where Mg had 4 Te at 2.79 Å.", "In HSE06 some of the charge is in a band at a charge of 0, so that state is left out.", "These further numbers aren't settled. A state at a charge of 0 isn't counted, since some of the charge is in a band. If it is counted, then by HSE06's own states, at 0 and −1, (0/−1) lies 0.15 eV above the valence-band top. The energy of so spread a hole depends on the cell. At its one k-point, the perfect crystal's highest filled level lies 0.12 eV below the valence-band top, and the hole gains up to 0.09 eV by exchange with itself."]}, "run_times": {"this_property": ["Our DFT code, r²SCAN single point, 2 runs (8 atoms): 11 s (144 k-points) and 16 s (36 k-points) on 4 vCPUs (AMD EPYC).", "Our DFT code, r²SCAN single point with band energies, 3 runs (8 atoms): from 10 s (75 k-points, bands at 4 k-points) to 23 s (5×5×5 k-mesh, bands at 61 k-points) on 4 vCPUs (AMD EPYC), summing to 47 s.", "Our DFT code, HSE06 single point with band energies (8 atoms, 75 k-points, bands at 2 k-points): 76 s on 16 vCPUs (AMD EPYC).", "Our DFT code, HSE06 single point (8 atoms, 75 k-points): 31 s on 16 vCPUs (AMD EPYC).", "Our DFT code, r²SCAN DFPT permittivity and Born charges with their ground state (8 atoms, 32 k-points): 6.8 min on 4 vCPUs (AMD EPYC).", "Our DFT code, r²SCAN DFPT Γ-point phonons with their ground state (8 atoms, 32 k-points): 30 min on 4 vCPUs (AMD EPYC).", "pydefect, finite-size charge corrections, 8 runs: 2 to 3 s each on 4 vCPUs (AMD EPYC), summing to 21 s.", "Its runs, timed or not, include those on the perfect crystal, and the semilocal search for the defect's structures."]}}